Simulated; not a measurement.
{"material": "amorphous Sb₄₂Te₅₈", "family": "selector and phase-change alloys", "design": {"base": "Te", "second": "Sb", "second_percent": 42, "third": null, "third_percent": 0, "fourth": null, "fourth_percent": 0}, "nominal_atomic_percent": {"Sb": 42.0, "Te": 58.0}, "method": "One cell of this glass, which learned potentials quenched from the melt and DFT then relaxed. One cell's values scatter about the glass's. The melts were cooled under a load, which was chosen to bring six trial glasses near their measured densities. So fast a quench leaves more disorder than a real glass has, and the composition may really crystallise or unmix. VASP then calculated the cells in r²SCAN+rVV10 at one k-point, without spin. A cell counts as relaxed if no force is over 0.15 eV/Å. A learned potential proposes how the ions follow a strain or a field, and directions in which it slides are pinned. That can leave one cell's modulus a fifth too high. The moduli are Voigt's averages, an upper bound. Neighbours are counted within 0.4 Å of the sum of their covalent radii but not across four-membered rings, and their means are over the atoms. The mean bond length averages each kind of bond's median. The formation energy is from the elements' crystals and molecules, whose runs had their own cutoff and k-meshes, with no correction. The electrons' responses are plain r²SCAN's. The spectrum is of independent electrons on a finer mesh, with the empty bands raised by HSE06's shift. Tauc's line is fitted where α is 100,000 to 400,000 per cm. The index is at 1550 nm, from that spectrum alone. The index leaves out the defects' absorption, below the Tauc gap or under 0.25 eV in r²SCAN. A nearly gapless cell's index can be a fifth from the others'.", "check_against_measurements": {"summary": "Against measurements on chalcogenide films and glasses, this method's mean error, and its root-mean-square error in a change, were: density 3% low and 4% (32 cases, and 1 with no value); Young's modulus 14% low and 20% (32 cases); index 7% high and 11% (18 cases); dielectric constant κ 4% high and 24% (8 cases, and 2 with no value); Tauc gap 22% low and 29% (27 cases). Over amorphous materials of all sorts, they were 1% high and 2% for 50 bond lengths, and 1% high and 13% for 53 coordination numbers. Between like materials the Tauc gap did no better than predicting no change. There were too few cases to judge dielectric constant κ. No formation energy or thermal conductivity was compared.", "properties": {"density": {"bar": "met", "least_change_taken_as_resolved": "10%"}, "Young's modulus": {"bar": "missed, with an error in a change of 20%, against a bar of 13% and 44% for predicting no change", "least_change_taken_as_resolved": "22%"}, "refractive index": {"bar": "missed, with an error in a change of 11%, against a bar of 3.5% and 22% for predicting no change", "least_change_taken_as_resolved": "13%"}, "mean bond length": {"bar": "missed, with an error in a change of 2.7% among films, against a bar of 2% and 22% for predicting no change", "least_change_taken_as_resolved": "4%"}, "mean coordination number": {"bar": "missed, with an error in a change of 13% (15% among films), against a bar of 10% and 69% for predicting no change", "least_change_taken_as_resolved": "17%"}}, "failed": {"Tauc gap, between like materials": "an error in a change of 29%, against a bar of 9% and 24% for predicting no change"}}, "atoms_in_the_cell": {"Sb": 42, "Te": 58}, "density_g_per_cm3": 5.87, "youngs_modulus_gpa": 18.508, "mean_coordination": 2.58, "mean_bond_length_angstrom": 2.896, "formation_energy_ev_per_atom": -0.001, "bulk_modulus_gpa": 17.15, "shear_modulus_gpa": 7.01, "failures": [], "structure_from_the_learned_potential": {"cubic_cell_side_angstrom": 15.041, "positions_angstrom": {"Sb": [[2.445, 9.395, 4.08], [1.825, 2.072, 10.175], [1.253, 14.652, 0.024], [13.794, 13.59, 2.666], [5.998, 11.934, 9.876], [12.187, 11.259, 2.061], [0.574, 6.739, 1.607], [5.503, 7.728, 7.732], [11.382, 1.372, 1.015], [8.58, 2.645, 8.101], [14.69, 9.17, 13.026], [13.398, 7.5, 8.597], [12.214, 14.749, 7.121], [2.706, 1.96, 2.596], [12.043, 4.594, 5.124], [5.03, 13.591, 1.387], [11.539, 11.633, 13.168], [9.809, 14.09, 10.55], [4.632, 5.596, 14.58], [9.831, 3.68, 12.293], [8.91, 8.176, 4.609], [7.461, 12.661, 13.774], [3.745, 10.769, 13.17], [6.007, 11.552, 5.891], [2.321, 9.962, 9.401], [8.899, 9.898, 1.188], [6.388, 1.176, 11.633], [6.205, 0.84, 4.872], [10.801, 6.268, 11.389], [3.224, 5.846, 9.852], [9.949, 5.229, 7.592], [8.481, 5.333, 14.266], [0.702, 4.87, 12.986], [12.893, 7.845, 14.949], [4.173, 9.418, 1.657], [9.03, 13.355, 3.461], [1.295, 14.52, 6.391], [13.665, 11.964, 9.797], [8.198, 3.484, 3.202], [2.958, 3.572, 6.27], [5.13, 6.737, 2.272], [12.926, 8.889, 5.16]], "Te": [[1.211, 14.587, 12.218], [8.729, 11.474, 11.534], [14.283, 6.402, 5.992], [10.708, 11.206, 4.6], [0.613, 7.005, 11.044], [8.012, 13.852, 6.124], [3.472, 3.642, 11.89], [13.451, 2.703, 6.827], [2.476, 12.234, 0.935], [14.658, 14.852, 8.692], [6.873, 14.797, 9.211], [6.509, 3.446, 15.026], [14.638, 2.448, 11.999], [6.823, 9.82, 14.297], [4.071, 14.191, 4.017], [10.963, 1.589, 9.216], [12.866, 5.311, 13.763], [0.388, 1.787, 4.959], [1.133, 4.357, 8.595], [14.032, 11.652, 14.586], [14.117, 12.799, 5.344], [3.825, 0.97, 0.109], [4.904, 13.363, 12.618], [2.028, 4.121, 0.802], [9.763, 2.24, 5.224], [3.606, 12.17, 8.146], [10.205, 12.819, 0.564], [14.95, 9.488, 2.716], [1.412, 11.765, 11.771], [14.063, 2.29, 0.94], [4.889, 9.279, 10.957], [11.382, 7.346, 3.341], [8.569, 6.807, 9.528], [8.035, 7.205, 2.001], [2.37, 6.59, 3.8], [2.37, 8.213, 14.778], [12.44, 4.935, 9.51], [3.874, 1.229, 7.466], [2.655, 7.788, 7.509], [12.532, 9.608, 11.077], [11.689, 0.255, 3.602], [10.349, 8.628, 13.986], [7.498, 3.719, 10.681], [7.972, 5.642, 5.473], [4.762, 3.425, 3.751], [5.578, 8.631, 5.066], [7.449, 0.644, 2.213], [7.605, 10.438, 7.931], [11.187, 12.317, 8.375], [6.819, 11.419, 2.986], [5.204, 4.765, 7.778], [11.003, 8.487, 7.363], [10.488, 3.985, 1.614], [8.702, 0.451, 13.04], [14.085, 4.301, 2.991], [6.578, 6.655, 12.638], [14.93, 10.395, 7.74], [12.309, 14.135, 12.008]]}}, "structure_relaxed_by_dft": {"cubic_cell_side_angstrom": 15.241, "positions_angstrom": {"Sb": [[2.701, 9.496, 4.161], [1.638, 2.141, 10.467], [0.824, 14.489, 15.045], [13.958, 13.86, 2.75], [6.212, 12.057, 9.897], [12.465, 11.447, 2.063], [0.575, 7.216, 1.684], [5.514, 7.735, 7.756], [11.467, 1.486, 1.055], [8.812, 2.697, 8.162], [14.847, 9.2, 12.914], [13.59, 7.683, 8.807], [12.496, 14.883, 7.151], [2.598, 2.077, 2.586], [12.253, 4.647, 5.151], [4.848, 13.929, 1.346], [11.825, 12.005, 13.363], [9.982, 14.374, 10.677], [4.617, 5.675, 14.857], [9.842, 3.714, 12.432], [8.97, 8.192, 4.633], [7.662, 12.764, 13.969], [3.908, 10.868, 13.216], [6.155, 11.664, 5.857], [2.463, 10.08, 9.485], [9.152, 9.912, 1.2], [6.434, 1.108, 11.677], [6.229, 0.765, 4.938], [10.699, 6.362, 11.522], [3.401, 5.715, 10.059], [10.101, 5.327, 7.662], [8.412, 5.356, 14.399], [0.411, 4.91, 13.311], [13.154, 7.998, 15.071], [4.305, 9.583, 1.654], [9.207, 13.417, 3.526], [1.41, 14.866, 6.594], [13.883, 12.044, 9.86], [8.236, 3.375, 3.307], [2.9, 3.664, 6.357], [5.233, 6.886, 2.3], [13.084, 8.942, 5.261]], "Te": [[1.681, 14.549, 12.308], [9.065, 11.736, 11.726], [14.437, 6.464, 6.034], [10.946, 11.338, 4.538], [0.602, 7.044, 11.303], [8.114, 14.005, 6.117], [3.445, 3.606, 12.086], [13.619, 2.681, 6.946], [2.425, 12.432, 0.923], [14.82, 15.012, 8.838], [6.981, 14.918, 9.273], [6.492, 3.524, 0.116], [14.624, 2.531, 12.212], [7.111, 9.918, 14.483], [4.033, 14.391, 4.063], [11.244, 1.701, 9.224], [12.896, 5.441, 13.946], [0.435, 1.913, 5.115], [1.124, 4.464, 8.868], [14.385, 11.98, 14.748], [14.375, 13.049, 5.385], [3.647, 1.005, 0.173], [5.129, 13.452, 12.827], [1.998, 4.289, 0.899], [9.916, 2.253, 5.351], [3.781, 12.311, 8.275], [10.457, 12.936, 0.588], [0.101, 9.773, 2.867], [1.435, 11.821, 11.918], [14.138, 2.386, 0.99], [5.01, 9.401, 11.067], [11.514, 7.375, 3.472], [8.647, 6.895, 9.543], [8.166, 7.253, 2.008], [2.475, 6.68, 3.738], [2.471, 8.368, 15.036], [12.535, 5.18, 9.759], [3.722, 1.329, 7.67], [2.665, 7.842, 7.647], [12.639, 9.626, 11.07], [11.785, 0.252, 3.623], [10.621, 8.814, 14.174], [7.555, 3.659, 10.817], [8.033, 5.723, 5.616], [4.673, 3.452, 3.897], [5.678, 8.723, 5.112], [7.508, 0.641, 2.351], [7.779, 10.572, 7.938], [11.405, 12.515, 8.504], [6.991, 11.458, 3.041], [5.26, 4.789, 7.879], [11.249, 8.64, 7.469], [10.517, 4.042, 1.751], [8.757, 0.425, 13.108], [14.301, 4.339, 3.026], [6.511, 6.659, 12.755], [15.236, 10.584, 7.845], [12.407, 14.537, 12.277]]}}, "run_times": ["melt and quench on a learned NEP in LAMMPS, and an anneal on PET-MAD-S 1.6, 6 runs (100 atoms): 1,102 to 1,599 s each on 4 vCPUs (AMD EPYC).", "r²SCAN+rVV10 relaxation in VASP, 6 runs (100 atoms): 582 to 2,059 s each on 16 vCPUs (AMD EPYC, Intel Xeon).", "r²SCAN response to a field in VASP, with no result, 3 runs: 116 to 14,755 s each on 16 vCPUs (AMD EPYC).", "r²SCAN+rVV10 elastic constants in VASP, 6 runs (100 atoms): 936 to 1,760 s each on 16 vCPUs (AMD EPYC, Intel Xeon).", "HSE06 levels in VASP, 4 runs (100 atoms): 153 to 319 s each on 16 vCPUs (AMD EPYC).", "r²SCAN optical spectrum in VASP, 4 runs (100 atoms): 553 to 1,247 s each on 16 vCPUs (AMD EPYC).", "r²SCAN response to a field in VASP (100 atoms): 6,305 s on 16 vCPUs (AMD EPYC)."]}